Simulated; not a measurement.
{"formula": "U3O8", "space_group": "Cmmm", "property": "refractive index and optical absorption", "method": {"name": "r²SCAN+U by independent particles, moved to HSE06's gap, without excitons, local fields, phonons or spin–orbit coupling", "program": "dft", "known_error": "We have no test on magnets, and in our tests on 54 other crystals with direct gaps over 1.2 eV, it missed the refractive index measured below the gap by 3% on average."}, "notes": ["Spin–orbit coupling, which is left out, splits a partly filled f shell, and may change the gap and this spectrum markedly.", "The onsets share the error of HSE06's gap. We have no test on such magnets, and in our tests on four magnetic dioxides of actinides HSE06 missed the measured gap by 0.3 eV on average.", "The remaining notes are on the crystal's structure and ground state.", "A real form can lie above another if it is made at high pressure or temperature. DFT can also misrank two forms, as r²SCAN puts rutile above anatase, and hcp Co above bcc.", "The ground state's moments on uranium are the spins alone, without the orbital moments that spin–orbit coupling brings. The real moments on uranium, and their order, may be quite different, or they may vanish.", "In our tests on UO₂, CeO₂ and CeF₃, the gap in r²SCAN+U was about 1 to 3 eV too narrow (against the measured gaps in Chen and Kaltsoyannis, J. Phys. Chem. C 126, 11426, 2022; Lukens et al., Chemical Science, 2023; and Itoh et al., Journal of Luminescence, 2009).", "With spin–orbit coupling a gap in r²SCAN+U is usually too narrow, so it needn't be nearer the real one than the gap without.", "r²SCAN+U can choose the wrong magnetic order, or give one to a crystal that really has none."], "caution": "Some of these results are doubtful; see the notes after them.", "structure": {"cell": {"a": 7.111, "b": 11.467, "c": 4.144}, "sites": [["U", "2a", 0, 0, 0], ["U", "4i", 0, 0.319, 0], ["O", "2b", 0.5, 0, 0], ["O", "2d", 0, 0, 0.5], ["O", "4j", 0, 0.3144, 0.5], ["O", "8p", 0.1814, 0.143, 0]], "relaxed_in": "r²SCAN+U (U = 1 eV on uranium)", "starting_structure": "a calculated one from the Materials Project"}, "values": {"refractive_index_at_long_wavelengths": 2.22, "electronic_permittivity": 4.92, "refractive_index_at_589_nm": 2.31, "refractive_index_at_589_nm_by_polarisation": {"along a": 2.19, "along b": 2.39, "along c": 2.35}, "birefringence_at_long_wavelengths": 0.172, "birefringence_at_589_nm": 0.2, "abbe_number": null, "onset_of_direct_absorption_at_1_per_μm_eV": 2.76, "onset_above_band_gap_eV": 0.11, "onset_of_direct_absorption_at_10_per_μm_eV": 3.24, "direct_absorption_at_589_nm_per_μm": 0, "efficiency_of_an_ideal_solar_cell_0.5_μm_thick_by_direct_absorption_percent": 5.1}, "ground_state": {"method": "r²SCAN+U", "program": "dft", "energy_above_hull_meV_per_atom": 6, "magnetic_order": "antiferromagnetic"}, "notes_on_the_results": {"notes": ["Every transition is moved up by 1.39 eV, which makes the least direct gap 2.71 eV, as in HSE06. The band gap in HSE06 is 2.65 eV, and without phonons nothing is absorbed between the two.", "The transition across r²SCAN+U's least direct gap is forbidden or nearly so: its Kane energy 2|p|²/m is under 0.01 eV. The first transition at that point whose mean Kane energy is 1 eV or more lies 2.09 eV higher.", "Some polarisation reaches 1 per μm at 2.72 eV, and at 2.83 eV all of them do, a spread of 0.11 eV. By axis, it is first reached at 2.72 eV along a, 2.77 eV along b and 2.83 eV along c.", "Up to 10 eV, the mean ε₂, smoothed by 0.1 eV, has peaks of 1.1 at 3.3 eV, 5.4 at 4.9 eV, 5.6 at 5.9 eV and 5.5 at 7.3 eV.", "The mean index rises by 0.0876 from 656 to 486 nm, for an Abbe number of 15.0, which doesn't count, since the crystal absorbs at or near those wavelengths.", "Sunlight (AM1.5G) offers 4.5 mA/cm² above the band gap of 2.65 eV, of which a film 500 nm thick on a mirror, with no reflection at its front, absorbs 2.4 by direct transitions. With only the radiative loss of a perfect absorber with that gap, a film's efficiency would be 5.1%. That is as uncertain as the absorption near the edge.", "The shift exceeds the gap that it corrects, so the strength of the absorption near the edge is uncertain. Where that absorption is strong, the index is uncertain too, even at long wavelengths. In a magnet one shift for all transitions is crude, and those within an ion's own shell, which colour many such crystals, are missing. With uranium, spin–orbit coupling could lower the edge by anything from almost nothing to about 1.2 eV, and no value from this spectrum is corrected for that. If p, d or f levels of uranium form a band edge, spin–orbit coupling mixes them, which can brighten a weak or forbidden transition, though not one that parity forbids, and can shrink the spread between polarisations. r²SCAN+U misplaces the f levels of uranium, so the transitions from or to them are unreliable.", "The remaining notes are on the crystal's structure and ground state.", "The crystal's relaxation began in space group Cmcm with 22 atoms in the primitive cell, and ended within 0.03 Å of the higher symmetry of space group Cmmm.", "The crystal lies 6 meV per atom above another structure of this formula, a measured one (COD 2107047) in space group Cmcm."]}, "run_times": {"this_property": ["HSE06 single point with band energies, 2 runs (22 atoms, 3×3×3 k-mesh, bands at 5 k-points, spin-polarised): 4.9 to 5.3 min each on 16 vCPUs (AMD EPYC).", "PBEsol+U single point, 2 runs (22 atoms, 8 k-points, spin-polarised): 12 to 15 s each on 4 vCPUs (AMD EPYC).", "PBEsol+U search for the lowest filling of the orbitals (22 atoms, 8 k-points, spin-polarised, light settings): 1.8 min on 4 vCPUs (AMD EPYC).", "r²SCAN+U single point with independent-particle optics, 2 runs (22 atoms, 128 k-points, spin-polarised): 32 s (1 k-point for the optics, 101 empty bands) and 14 min (143 empty bands, k·p interpolation between the k-points) on 16 vCPUs (AMD EPYC).", "Together these used 6.8 vCPU-hours."]}}